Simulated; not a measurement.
{"formula": "Ce3EuO4Br4", "space_group": "P4mm", "property": "Bader charges", "method": {"name": "r²SCAN+rVV10, with Bader's analysis of the density", "program": "our DFT code", "known_error": "In our tests on over 100 crystals, our DFT code's and VASP's mean charges of an element differed by 0.01 e in the median, and by about 0.3 e at most, in perchlorates, where our DFT code's match a calculation with all the electrons."}, "notes": ["Sites are numbered by element in the order of the structure's list, and are given only where an element's atoms differ by 0.05 e or more.", "A Bader charge is not an oxidation state: in a salt it's usually smaller, and in an alloy it also counts how the atoms share the space.", "Our own script averages the atoms' charges, and gives any maximum of the density on a bond between two like atoms of a non-metal or metalloid to those atoms.", "Electrons between the atoms, as in an electride, count as an atom's unless the density has a maximum there.", "The remaining notes are on the crystal's structure and ground state.", "r²SCAN leaves the 4f electron of trivalent Ce at the Fermi level, which can make an insulator a metal. A partly filled 4f shell has several states in r²SCAN, and a calculation can end in one that is up to 0.1 eV per atom above the lowest. r²SCAN puts Eu's filled 4f levels too high, which narrows the gap of a compound of divalent Eu or closes it, and its volume can be 5% too small. It also binds trivalent Eu too weakly, by about 0.6 eV for each Eu atom beyond its usual error, in our test against measurement.", "Without a U, r²SCAN+rVV10 can turn an insulating oxide or halide with moments into a metal.", "r²SCAN+rVV10 can give a metal moments that are too large, or that the real one lacks, and can choose the wrong order."], "caution": "The crystal's structure or ground state is in some doubt; see the notes after the results.", "values": {"mean_charges_e": {"Ce": 2.13, "Eu": 1.81, "O": -1.31, "Br": -0.74}, "charges_of_unlike_sites_e": {"Ce1": 2.18, "Ce2": 2.1, "Ce3": 2.1}, "mean_basin_volumes_Å3": {"Ce": 18.1, "Eu": 17.2, "O": 12.4, "Br": 30.8}}, "structure": {"cell": {"a": 4.056, "c": 14.866}, "sites": [["Ce", "1a", 0, 0, 0], ["Ce", "1a", 0, 0, 0.4921], ["Ce", "1b", 0.5, 0.5, 0.6539], ["Eu", "1b", 0.5, 0.5, 0.1552], ["O", "2c", 0.5, 0, 0.0695], ["O", "2c", 0.5, 0, 0.5728], ["Br", "1a", 0, 0, 0.2525], ["Br", "1a", 0, 0, 0.7505], ["Br", "1b", 0.5, 0.5, 0.3947], ["Br", "1b", 0.5, 0.5, 0.8901]], "relaxed_in": "r²SCAN+rVV10", "starting_structure": "a calculated one, made by putting other elements into a structure from the Materials Project or the Crystallography Open Database and relaxing it with the learned potential PET-OMat"}, "ground_state": {"method": "r²SCAN+rVV10", "program": "our DFT code", "energy_above_hull_meV_per_atom": 0, "magnetic_order": "antiferromagnetic"}, "notes_on_the_results": {"notes": ["The remaining notes are on the crystal's structure and ground state.", "The crystal's strongest bonds, judged by their lengths, formed layers before its relaxation, and now form a three-dimensional network.", "Its Eu has a moment of about 6 μB, which marks it as trivalent, or nearly so. The real trivalent ion has no moment in its ground state, since its orbital moment, which is left out here, cancels its spin. r²SCAN+rVV10 also puts its one empty majority-spin 4f level at or just above the Fermi level, which closes any real gap or makes it far too narrow.", "The ground state's Fermi level lies less than 0.1 eV below a gap of about 0.5 eV, with 2 holes between them for every 24 atoms."]}, "run_times": {"this_property": ["Our DFT code, r²SCAN+rVV10 single point with Bader charges (24 atoms, 200 k-points, spin-polarised): 46 min on 16 vCPUs (AMD EPYC)."]}}